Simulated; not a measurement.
{"material": "amorphous SiO₂/largely crystalline HfO₂ with an oxide layer of Ta", "family": "dipole layers between amorphous silica and largely crystalline hafnia", "design": {"dopant": "Ta", "codopant": null, "share": 50}, "added_cations_1e14_per_cm2": {"Ta": 7.26}, "method": "Learned potentials made this structure. NEP89 quenched the two films, and PET-MAD relaxed them, and then, with every mass set to 25 u, melted the middle of the stack at 5000 K, held it at 3200 K for 4.5 ps, cooled it to 1400 K in 9 ps and then to 100 K, and relaxed it. r²SCAN at 500 eV (PAW, Γ point, dipole correction) then relaxed it for up to 12 steps, towards 0.12 eV/Å. Atoms tagged 0 stayed where the potentials put them, and those tagged 2 moved as one body. The undoped stacks' and crystalline oxides' values were calculated beforehand in the DFT code, with the same PAW files. A threshold shift is the vacuum step of a blank, which is the same stack with a layer of HfO₂, less this stack's.", "check_against_measurements": "This method missed its check: for six elements, differences between mean shifts were 0.32 V off, where 0.25 was allowed and predicting no change gives 0.44. That supports a large change's direction, and not its size. The other quantities are unchecked.", "limits": "There is no silicon channel, gate metal or fixed charge, and the layer was put at the interface by hand. The potentials have no explicit long-range electrostatics. PET-MAD's energies favour large dipoles more than r²SCAN's do, so it probably exaggerates differences between layers. The slab's free faces can set its gap. The melt's height is fixed by an assumed volume for each oxide, which the added thickness mostly repeats.", "note": "This is one small glass. Its step scatters from glass to glass by 0.6 to 1.2 V, depending on the layer, so only the mean of many is a prediction. A state's shares are as the DFT code divides it among the atoms, and another division would give other shares.", "zero_of_the_shifts": "The blank only adds HfO₂ to HfO₂, which should shift nothing, yet its vacuum step lies 0.26 ± 0.05 V from that of the stack with no layer, for an unknown cause. So the zero of these shifts is unsure by about that much, and those from the blank were mostly more negative than the measured ones. This layer's mean shift is negative from the blank and positive from the stack with no layer, so the calculation doesn't show which way it moves a threshold.", "threshold_shift_of_all_cells_V": {"mean": -0.119, "standard_error": 0.067, "cells": 127, "mean_from_the_stack_with_no_layer": 0.142}, "r2SCAN": {"vacuum_step_hafnia_less_silica_eV": -1.058, "slab_gap_eV": 3.294, "highest_filled_state_shares": {"O": 0.96, "Si": 0.0, "Hf": 0.04, "Ta": 0.0}, "lowest_empty_state_shares": {"O": 0.34, "Si": 0.0, "Hf": 0.04, "Ta": 0.63}, "threshold_shift_V": -0.501, "largest_force_left_eV_per_angstrom": 0.071, "dopants": {"Ta": {"effective_coordination_number": 5.08, "oxygen_bond_angstrom": 1.953, "share_of_its_oxygens_on_Si": 0.2, "share_of_its_oxygens_on_Hf": 0.5}}, "Si_O_Si_bridges": 44, "oxygens_on_one_Si": 8, "O_O_bonds": 0}, "structure_from_the_learned_potentials": {"cell_angstrom": [10.5, 10.5, 30.0], "elements": "O O Si O O O O Si Si O O Si O O O Si O O Si Si Si O O Si O O O Si O O Si Si O O O O O Si Si O O O Si Si O O Si O O Si O O O O O O O O O Si O Si Si O O O O Si Si O O Si O Hf O Hf O Hf Hf O O Hf Hf O O O O Hf O O O O O O O Hf O Hf O Hf O Hf O O Hf O O Hf O O O Hf O Hf O O O O O Hf O O O Hf O O O O Hf Hf O Hf Hf Hf O O O Hf O O O O O Hf O Ta Ta Ta Ta O O O O O O O O O O O O Ta O O Ta O Ta O Ta O O O", "tags": "0111010001010011100100100000110011000100101011101110101000011010111101111122111211212222112221121111121221112222222211111211121212211212222112221111111111111111111111111111", "positions_angstrom": [[2.293, 9.936, 7.284], [7.9, 0.583, 10.001], [4.924, 7.685, 12.018], [2.966, 5.054, 11.016], [10.026, 10.475, 7.489], [9.194, 6.426, 12.146], [7.614, 9.796, 6.18], [3.198, 8.731, 6.689], [0.568, 2.601, 8.757], [3.445, 0.985, 12.249], [9.346, 1.275, 5.392], [3.055, 9.905, 12.402], [1.461, 1.271, 8.765], [9.196, 4.045, 5.524], [5.478, 2.801, 11.98], [6.67, 6.205, 9.856], [2.895, 4.313, 13.601], [6.15, 9.936, 8.336], [1.002, 10.329, 8.183], [6.839, 3.683, 11.88], [3.392, 6.002, 7.566], [3.493, 7.612, 7.842], [6.974, 4.379, 13.336], [0.441, 7.893, 5.889], [5.853, 1.203, 6.374], [0.282, 7.858, 7.531], [1.754, 5.787, 7.632], [6.083, 5.442, 6.831], [8.092, 6.985, 9.85], [5.327, 0.512, 10.673], [0.398, 6.431, 8.341], [9.341, 2.633, 6.313], [6.763, 4.768, 10.646], [3.661, 2.629, 10.168], [2.081, 8.043, 5.617], [0.166, 2.857, 7.215], [4.703, 9.292, 6.208], [3.014, 4.046, 9.767], [6.062, 10.117, 6.719], [10.09, 9.16, 5.308], [10.096, 4.778, 16.826], [6.029, 2.026, 8.835], [2.85, 5.518, 12.561], [9.2, 10.286, 6.084], [0.852, 9.528, 9.578], [1.475, 3.789, 9.344], [0.273, 9.839, 11.062], [9.614, 5.577, 7.745], [10.068, 0.765, 11.385], [4.471, 1.764, 11.263], [9.698, 2.562, 9.604], [6.267, 6.156, 8.274], [4.083, 6.538, 12.775], [4.55, 5.86, 6.364], [1.496, 9.704, 12.092], [10.116, 6.56, 5.377], [7.469, 5.895, 6.058], [5.995, 3.833, 6.835], [8.076, 2.392, 7.292], [6.379, 0.571, 9.471], [3.948, 8.878, 11.526], [9.087, 5.544, 6.169], [8.915, 1.661, 10.682], [3.85, 4.76, 8.535], [5.907, 6.155, 14.978], [9.632, 8.714, 11.222], [5.63, 7.125, 10.682], [9.399, 7.197, 10.749], [6.465, 2.39, 7.317], [8.094, 2.675, 11.638], [0.206, 6.631, 9.917], [6.353, 4.598, 14.834], [4.636, 8.04, 19.002], [8.07, 0.511, 20.581], [4.705, 0.481, 22.683], [8.197, 1.743, 24.261], [1.103, 4.67, 18.714], [1.173, 5.721, 20.575], [2.474, 3.067, 19.276], [6.443, 2.894, 24.69], [6.656, 4.75, 20.978], [6.429, 8.646, 18.769], [9.943, 4.329, 23.159], [6.497, 1.189, 16.572], [4.704, 5.731, 22.677], [9.95, 0.453, 24.636], [1.194, 0.486, 22.678], [4.699, 6.991, 24.259], [10.343, 8.513, 14.15], [5.658, 3.09, 18.141], [9.953, 8.144, 24.688], [8.2, 8.459, 22.875], [4.702, 8.458, 22.87], [6.469, 9.656, 20.961], [9.992, 4.536, 20.895], [4.698, 1.743, 24.262], [6.367, 1.788, 20.872], [3.127, 3.393, 15.363], [7.744, 7.526, 19.757], [6.799, 3.309, 19.67], [5.652, 0.139, 18.724], [1.195, 1.744, 24.26], [1.47, 10.212, 15.596], [1.194, 3.21, 22.869], [1.196, 6.994, 24.255], [3.161, 9.654, 20.808], [9.941, 7.276, 17.563], [9.896, 3.221, 15.273], [6.454, 0.453, 24.633], [4.697, 3.205, 22.867], [2.946, 5.701, 24.621], [9.95, 9.581, 23.162], [8.193, 5.737, 22.678], [2.946, 4.324, 23.156], [8.194, 3.21, 22.871], [1.189, 5.734, 22.675], [2.661, 5.11, 16.447], [2.676, 4.344, 20.874], [1.228, 2.724, 15.274], [9.722, 8.688, 19.325], [1.996, 6.883, 19.055], [2.947, 8.141, 24.687], [3.926, 1.778, 19.597], [4.792, 0.353, 20.643], [0.802, 2.157, 19.258], [6.448, 5.701, 24.635], [10.136, 7.078, 20.539], [6.447, 8.143, 24.692], [2.758, 8.833, 18.961], [6.453, 9.576, 23.164], [8.205, 0.486, 22.68], [9.879, 3.339, 18.56], [8.368, 5.888, 20.614], [6.446, 4.328, 23.161], [8.478, 6.937, 15.092], [9.945, 2.895, 24.688], [2.947, 0.452, 24.629], [8.199, 6.991, 24.263], [2.946, 2.893, 24.687], [9.507, 9.847, 16.604], [8.545, 2.292, 19.68], [1.199, 8.461, 22.865], [9.944, 5.702, 24.631], [2.95, 9.577, 23.162], [3.216, 2.762, 17.397], [0.364, 8.745, 15.923], [1.385, 6.12, 17.236], [10.334, 6.542, 13.667], [8.444, 6.095, 16.751], [9.658, 9.819, 21.002], [3.417, 10.35, 17.704], [8.171, 9.957, 18.838], [4.991, 8.735, 15.906], [0.869, 9.436, 18.721], [9.966, 4.769, 14.051], [6.006, 8.196, 13.154], [5.15, 3.629, 15.22], [3.351, 9.474, 13.924], [1.46, 6.378, 12.76], [9.25, 2.195, 17.024], [4.011, 1.13, 15.645], [3.343, 9.847, 15.781], [8.241, 4.841, 18.764], [7.645, 4.499, 15.906], [4.799, 1.488, 17.544], [7.081, 7.391, 17.19], [8.196, 0.651, 16.004], [8.756, 1.661, 14.57], [6.454, 7.993, 14.982], [2.198, 8.078, 16.811], [0.705, 6.695, 15.497], [7.465, 9.613, 15.092]]}, "structure_after_r2SCAN": {"cell_angstrom": [10.5, 10.5, 30.0], "elements": "O O Si O O O O Si Si O O Si O O O Si O O Si Si Si O O Si O O O Si O O Si Si O O O O O Si Si O O O Si Si O O Si O O Si O O O O O O O O O Si O Si Si O O O O Si Si O O Si O Hf O Hf O Hf Hf O O Hf Hf O O O O Hf O O O O O O O Hf O Hf O Hf O Hf O O Hf O O Hf O O O Hf O Hf O O O O O Hf O O O Hf O O O O Hf Hf O Hf Hf Hf O O O Hf O O O O O Hf O Ta Ta Ta Ta O O O O O O O O O O O O Ta O O Ta O Ta O Ta O O O", "tags": "0111010001010011100100100000110011000100101011101110101000011010111101111122111211212222112221121111121221112222222211111211121212211212222112221111111111111111111111111111", "positions_angstrom": [[2.293, 9.936, 7.284], [7.931, 0.548, 9.951], [4.958, 7.576, 12.054], [3.049, 4.924, 11.065], [10.026, 10.475, 7.489], [9.273, 6.321, 12.181], [7.614, 9.796, 6.18], [3.198, 8.731, 6.689], [0.568, 2.601, 8.757], [3.461, 0.916, 12.231], [9.346, 1.275, 5.392], [3.091, 9.834, 12.412], [1.461, 1.271, 8.765], [9.196, 4.045, 5.524], [5.463, 2.766, 11.962], [6.686, 6.14, 9.863], [3.04, 4.157, 13.661], [6.15, 9.936, 8.336], [1.002, 10.329, 8.183], [6.851, 3.602, 11.865], [3.392, 6.002, 7.566], [3.493, 7.612, 7.842], [7.029, 4.249, 13.337], [0.441, 7.893, 5.889], [5.853, 1.203, 6.374], [0.282, 7.858, 7.531], [1.754, 5.787, 7.632], [6.083, 5.442, 6.831], [8.108, 6.914, 9.91], [5.361, 0.478, 10.67], [0.398, 6.431, 8.341], [9.341, 2.633, 6.313], [6.793, 4.689, 10.632], [3.664, 2.551, 10.122], [2.081, 8.043, 5.617], [0.166, 2.857, 7.215], [4.703, 9.292, 6.208], [3.04, 3.994, 9.76], [6.062, 10.117, 6.719], [10.09, 9.16, 5.308], [10.213, 4.465, 16.859], [6.029, 2.026, 8.835], [2.93, 5.358, 12.618], [9.2, 10.286, 6.084], [0.86, 9.509, 9.568], [1.491, 3.779, 9.346], [0.297, 9.772, 11.065], [9.614, 5.577, 7.745], [10.089, 0.701, 11.372], [4.474, 1.714, 11.243], [9.71, 2.546, 9.62], [6.267, 6.156, 8.274], [4.1, 6.452, 12.825], [4.55, 5.86, 6.364], [1.536, 9.617, 12.078], [10.116, 6.56, 5.377], [7.469, 5.895, 6.058], [5.995, 3.833, 6.835], [8.076, 2.392, 7.292], [6.399, 0.568, 9.461], [4.021, 8.806, 11.571], [9.087, 5.544, 6.169], [8.94, 1.601, 10.669], [3.85, 4.76, 8.535], [5.988, 5.915, 15.038], [9.659, 8.645, 11.243], [5.625, 7.02, 10.7], [9.43, 7.121, 10.791], [6.465, 2.39, 7.317], [8.09, 2.577, 11.633], [0.228, 6.595, 9.923], [6.453, 4.368, 14.861], [4.768, 7.706, 18.985], [8.227, 0.21, 20.649], [4.872, 0.152, 22.744], [8.364, 1.414, 24.323], [1.219, 4.396, 18.763], [1.326, 5.408, 20.637], [2.629, 2.791, 19.296], [6.61, 2.565, 24.752], [6.831, 4.415, 21.051], [6.562, 8.335, 18.858], [10.11, 3.999, 23.22], [6.639, 0.901, 16.661], [4.871, 5.402, 22.738], [10.117, 0.123, 24.697], [1.361, 0.157, 22.739], [4.866, 6.661, 24.32], [10.452, 8.256, 14.221], [5.765, 2.797, 18.224], [10.12, 7.814, 24.75], [8.367, 8.13, 22.936], [4.869, 8.129, 22.931], [6.617, 9.358, 21.018], [10.149, 4.219, 20.951], [4.865, 1.414, 24.323], [6.515, 1.497, 20.907], [3.258, 3.157, 15.392], [7.873, 7.208, 19.839], [6.963, 3.016, 19.71], [5.763, -0.183, 18.789], [1.362, 1.414, 24.322], [1.565, 9.925, 15.698], [1.361, 2.881, 22.93], [1.363, 6.665, 24.316], [3.339, 9.338, 20.844], [10.062, 6.952, 17.635], [10.032, 2.949, 15.3], [6.621, 0.124, 24.694], [4.864, 2.876, 22.928], [3.114, 5.372, 24.682], [10.117, 9.251, 23.223], [8.36, 5.407, 22.739], [3.113, 3.995, 23.218], [8.362, 2.88, 22.932], [1.356, 5.405, 22.736], [2.779, 4.843, 16.493], [2.824, 4.031, 20.919], [1.368, 2.465, 15.258], [9.867, 8.381, 19.405], [2.15, 6.585, 19.12], [3.114, 7.812, 24.748], [4.019, 1.453, 19.637], [4.95, 0.084, 20.709], [0.962, 1.872, 19.265], [6.615, 5.372, 24.696], [10.284, 6.761, 20.599], [6.614, 7.814, 24.753], [2.918, 8.534, 19.015], [6.62, 9.247, 23.226], [8.372, 0.156, 22.741], [10.025, 3.037, 18.609], [8.528, 5.576, 20.684], [6.613, 3.999, 23.222], [8.578, 6.67, 15.147], [10.112, 2.566, 24.75], [3.114, 0.122, 24.69], [8.366, 6.662, 24.324], [3.113, 2.563, 24.748], [9.604, 9.549, 16.673], [8.704, 1.981, 19.73], [1.366, 8.131, 22.926], [10.111, 5.373, 24.692], [3.117, 9.247, 23.223], [3.358, 2.511, 17.426], [0.469, 8.452, 15.999], [1.508, 5.845, 17.296], [10.382, 6.29, 13.728], [8.554, 5.808, 16.81], [9.822, 9.511, 21.059], [3.538, 10.063, 17.733], [8.308, 9.645, 18.917], [5.056, 8.453, 15.886], [1.01, 9.094, 18.743], [10.025, 4.497, 14.067], [6.092, 8.004, 13.18], [5.281, 3.358, 15.234], [3.398, 9.408, 13.933], [1.504, 6.146, 12.818], [9.391, 1.902, 17.062], [4.148, 0.872, 15.712], [3.447, 9.602, 15.812], [8.383, 4.549, 18.815], [7.743, 4.239, 15.93], [4.928, 1.191, 17.604], [7.208, 7.109, 17.248], [8.334, 0.381, 16.055], [8.885, 1.385, 14.615], [6.545, 7.746, 14.996], [2.308, 7.763, 16.852], [0.787, 6.41, 15.552], [7.567, 9.342, 15.16]]}, "run_times": ["melt and quench of 2 cells with the learned potential PET-MAD, 64 runs (172 atoms): 2,169 to 5,211 s each on 4 vCPUs (AMD EPYC, Intel Xeon).", "r²SCAN relaxation, 128 runs (172 atoms): 123 to 933 s each on 16 vCPUs (AMD EPYC, Intel Xeon).", "HSE06 single point, 4 runs (172 atoms): 501 to 856 s each on 16 vCPUs (AMD EPYC, Intel Xeon)."]}